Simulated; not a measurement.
{"formula": "K5Y2Si4O13F", "space_group": "P2_1/m", "property": "self-trapping of a carrier as a small polaron", "of": {"carrier": "electron"}, "method": {"name": "r²SCAN supercell at one k-point, searched from several distortions in PBEsol, with the carrier's self-interaction avoided by taking its energy from an orbital of the distorted, neutral cell and its forces from a run with a twentieth of it, and corrected for the cell's size", "program": "VASP 6.6.1, with our DFT code for the permittivities, and pydefect 0.10.1 for the correction", "known_error": "In 34 cases in oxides and halides, of which only three were free holes, it agreed with measurement on whether a carrier traps itself."}, "notes": ["The supercell has 100 atoms, and its images lie 9.2 Å apart. In that cell, at one mean-value k-point, away from Γ, VASP relaxed five starting distortions with PBEsol, and then with r²SCAN the two lowest that stayed localised. In r²SCAN, at that k-point, the undistorted cell's lowest empty orbital is 62% on K, 27% on O and 8% on Y, counting only what lies within spheres about the atoms, which would miss much of it if it is s-like. The electron's level is the energy of the lowest empty orbital of the distorted, neutral cell.", "The remaining notes are on the crystal's structure and ground state.", "The gap in r²SCAN is typically 20 to 30% too narrow, by our tests."], "caution": "Some of these results are doubtful; see the notes after them.", "values": {"trapping_energy_eV": null}, "structure": {"cell": {"a": 7.145, "b": 5.779, "c": 17.972, "beta": 92.45}, "sites": [["K", "2e", 0.0246, 0.25, 0.2502], ["K", "2e", 0.2932, 0.25, 0.6838], ["K", "2e", 0.2984, 0.25, 0.4949], ["K", "2e", 0.6284, 0.25, 0.8049], ["K", "2e", 0.7687, 0.25, 0.0107], ["Y", "2e", 0.0944, 0.25, 0.8691], ["Y", "2e", 0.8303, 0.25, 0.6099], ["Si", "2e", 0.2129, 0.25, 0.0766], ["Si", "2e", 0.4615, 0.25, 0.3261], ["Si", "2e", 0.5836, 0.25, 0.168], ["Si", "2e", 0.8362, 0.25, 0.4166], ["O", "2e", 0.1806, 0.25, 0.9865], ["O", "2e", 0.431, 0.25, 0.2343], ["O", "2e", 0.446, 0.25, 0.0917], ["O", "2e", 0.6891, 0.25, 0.3413], ["O", "2e", 0.7195, 0.25, 0.4921], ["O", "4f", 0.0441, 0.5161, 0.5929], ["O", "4f", 0.1268, 0.0179, 0.1126], ["O", "4f", 0.2931, 0.5173, 0.8283], ["O", "4f", 0.3739, 0.0146, 0.3558], ["F", "2e", 0.9592, 0.25, 0.742]], "relaxed_in": "r²SCAN", "starting_structure": "a calculated one from the Materials Project"}, "ground_state": {"method": "r²SCAN", "program": "our DFT code", "energy_above_hull_meV_per_atom": 0, "magnetic_order": "none"}, "notes_on_the_results": {"notes": ["The numbers below aren't settled, and the electron may not be trapped at all, since it is spread over many atoms, and bound only by the correction for the cell's size.", "The electron may trap itself, but gains only 0.07 eV over a free one at the conduction-band bottom, which is within this method's error. Its level lies 2.74 eV below that edge, and the distortion costs 2.67 eV of that. But little of this electron lies on any one atom. Beside defects, such electrons came out up to 1 eV deeper than in HSE06, so it may really be free.", "19% of its orbital is on one O, with 19% on one Si, 18% on one K and 22% in all on two more O nearby. The first O's bond to Si, of 1.61 Å, lengthens by 0.06 Å, its bond to Y, of 2.24 Å, shortens by 0.01 Å, and its 4 bonds to K, of 2.89 to 3.23 Å, change by between −0.40 and +0.78 Å. The O moves 0.55 Å relative to those neighbours.", "These energies already include pydefect's correction for the cell's small size, mostly for the ions' polarisation beyond it. It lowers the electron's energy by 0.33 eV and deepens its level by 0.69 eV, but those parts depend on the supercell, and only the totals belong to the crystal. The correction uses a high-frequency permittivity of 2.6 to 2.7 by axis, and a static permittivity of 8.1 to 11.4 by axis.", "Other starting structures left the electron on and around one Y (one with 1 F and 5 O neighbours), 0.11 eV higher. A lower state may have been missed, since the starting structures covered two of the five sites of K.", "Hopping barrier: not settled, since the carrier's equivalent sites lie too far apart for this cell."]}, "run_times": {"this_property": ["Our DFT code, r²SCAN single point (50 atoms, 12 k-points): 25 s on 4 vCPUs (AMD EPYC).", "Our DFT code, r²SCAN DFPT Γ-point phonons, permittivity and Born charges with their ground state (50 atoms, 12 k-points, further k-points of its own for the field's response): 2.6 min on 16 vCPUs (AMD EPYC).", "pydefect, finite-size charge corrections, 7 runs: 3 to 6 s each on 4 vCPUs, summing to 27 s."]}}